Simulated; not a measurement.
{"material": "amorphous SiO₂/largely crystalline HfO₂ with an oxide layer of 75% Dy and 25% Y", "family": "dipole layers between amorphous silica and largely crystalline hafnia", "design": {"dopant": "Y", "codopant": "Dy", "share": 75}, "added_cations_1e14_per_cm2": {"Dy": 5.44, "Y": 1.81}, "method": "Learned potentials made this structure. NEP89 quenched the two films, and PET-MAD relaxed them, and then, with every mass set to 25 u, melted the middle of the stack at 5000 K, held it at 3200 K for 4.5 ps, cooled it to 1400 K in 9 ps and then to 100 K, and relaxed it. r²SCAN in our DFT code at 500 eV (PAW, Γ point, dipole correction) then relaxed it for up to 12 steps, towards 0.12 eV/Å. Atoms tagged 0 stayed where the potentials put them, and those tagged 2 moved as one body. The undoped stacks' and crystalline oxides' values were calculated beforehand in our DFT code, with the same PAW files. A threshold shift is the vacuum step of a blank, which is the same stack with a layer of HfO₂, less this stack's. The learned potential is poor for open 4f shells, so it melted Y in place of Dy, and only the DFT relaxation tells the two apart. There Dy is trivalent, with its 4f electrons held in the core, so their levels are left out of the gap.", "check_against_measurements": "This method missed its check: for six elements, differences between mean shifts were 0.32 V off, where 0.25 was allowed and predicting no change gives 0.44. That supports a large change's direction, and not its size. The other quantities are unchecked. Measured with Dy alone, in other stacks: about −0.25 V from a 1 nm cap, of which an unknown share reached the interface (Van Elshocht et al., Journal of Vacuum Science and Technology B 27, 209, 2009). Measured with Y alone, in other stacks: −0.14 V for 0.1 nm of its oxide, and −0.22 V for 0.7 nm (Zheng et al., IEEE Transactions on Electron Devices, 2022).", "limits": "There is no silicon channel, gate metal or fixed charge, and the layer was put at the interface by hand. The potentials have no explicit long-range electrostatics. PET-MAD's energies favour large dipoles more than r²SCAN's do, so it probably exaggerates differences between layers. The slab's free faces can set its gap. The melt's height is fixed by an assumed volume for each oxide, which the added thickness mostly repeats.", "note": "This is one small glass. Its step scatters from glass to glass by 0.6 to 1.2 V, depending on the layer, so only the mean of many is a prediction. A state's shares are as our DFT code divides it among the atoms, and another division would give other shares.", "caution": "Some of these results are doubtful; see the notes after them.", "zero_of_the_shifts": "The blank only adds HfO₂ to HfO₂, which should shift nothing, yet its vacuum step lies 0.26 ± 0.05 V from that of the stack with no layer, for an unknown cause. So the zero of these shifts is unsure by about that much, and those from the blank were mostly more negative than the measured ones.", "threshold_shift_of_all_cells_V": {"mean": -0.321, "standard_error": 0.068, "cells": 128, "mean_from_the_stack_with_no_layer": -0.056}, "r2SCAN": {"vacuum_step_hafnia_less_silica_eV": -0.807, "slab_gap_eV": 4.341, "highest_filled_state_shares": {"Si": 0.0, "O": 0.95, "Hf": 0.04, "Y": 0.0, "Dy": 0.0}, "lowest_empty_state_shares": {"Si": 0.21, "O": 0.6, "Hf": 0.06, "Y": 0.08, "Dy": 0.05}, "threshold_shift_V": -0.794, "largest_force_left_eV_per_angstrom": 0.089, "dopants": {"Dy": {"effective_coordination_number": 5.27, "oxygen_bond_angstrom": 2.275, "share_of_its_oxygens_on_Si": 0.61, "share_of_its_oxygens_on_Hf": 0.54}, "Y": {"effective_coordination_number": 5.32, "oxygen_bond_angstrom": 2.274, "share_of_its_oxygens_on_Si": 0.6, "share_of_its_oxygens_on_Hf": 0.5}}, "Si_O_Si_bridges": 39, "oxygens_on_one_Si": 19, "O_O_bonds": 0}, "structure_from_the_learned_potentials": {"cell_angstrom": [10.5, 10.5, 29.0], "elements": "Si Si Si Si O Si O O O O O O O O Si O Si O O O O Si Si O Si O Si Si O Si O Si O O Si O O Si Si O Si O O O Si O Si O O O O O O O O Si O O O Si O O O O O O Si O O O Si O O O O Hf Hf Hf O O Hf O Hf O Hf O O Hf O O Hf Hf O O Hf Hf O O Hf Hf O O O O Hf O O Hf O Hf O O Hf O O O O O O O Hf O O O O Hf Hf O O O O O Hf Hf O O O O O O O O Hf Hf Y O O Dy O O O Dy O O Dy Dy O O Dy Y Dy O O O", "tags": "10110101010010101001100110010000001010010001110011011111001011010101111012222222211112211112212111111122111221212121221211121121221112221212222211111111111111111111", "positions_angstrom": [[8.36, 4.274, 15.287], [0.029, 0.477, 6.169], [1.836, 4.837, 11.011], [2.023, 0.45, 9.783], [0.359, 4.674, 5.53], [0.648, 7.609, 11.674], [9.82, 3.483, 7.552], [5.187, 2.745, 10.212], [0.684, 6.24, 7.74], [6.778, 1.526, 11.55], [0.181, 1.954, 5.518], [3.672, 9.9, 7.821], [10.407, 7.262, 10.212], [10.15, 7.222, 5.541], [4.476, 3.978, 9.431], [7.643, 7.976, 5.619], [10.389, 6.029, 9.15], [6.54, 6.491, 7.417], [8.519, 3.264, 5.249], [5.95, 0.436, 9.217], [4.686, 3.445, 13.236], [5.299, 6.483, 8.429], [2.772, 0.63, 7.22], [4.582, 3.297, 15.844], [6.589, 1.853, 9.996], [7.267, 3.893, 7.471], [9.726, 9.904, 8.69], [6.161, 9.496, 13.499], [4.418, 3.445, 7.92], [9.18, 8.419, 6.046], [9.658, 9.838, 5.37], [4.358, 3.107, 6.35], [4.987, 6.878, 5.338], [2.139, 1.494, 8.448], [2.648, 7.011, 16.64], [1.559, 10.446, 6.378], [6.733, 8.742, 14.796], [0.732, 6.16, 6.11], [6.57, 6.749, 5.829], [4.759, 8.887, 12.965], [3.713, 6.039, 6.001], [9.44, 8.628, 7.665], [3.912, 6.239, 7.605], [5.144, 5.71, 14.788], [4.728, 9.752, 9.082], [1.746, 1.138, 11.215], [8.556, 4.02, 8.426], [9.779, 0.637, 7.614], [6.907, 3.632, 14.648], [4.099, 0.1, 16.245], [2.232, 6.563, 5.608], [0.444, 6.975, 13.179], [5.402, 5.336, 9.546], [5.182, 8.14, 9.046], [7.887, 2.822, 9.509], [8.713, 9.823, 11.494], [7.074, 5.351, 5.178], [8.817, 5.601, 8.749], [9.922, 8.887, 12.074], [9.993, 3.36, 5.941], [0.554, 4.792, 9.977], [1.641, 3.935, 12.306], [3.708, 4.437, 5.653], [0.746, 9.967, 9.389], [3.584, 1.677, 6.261], [0.797, 5.454, 20.223], [7.146, 3.866, 5.847], [3.084, 4.252, 10.135], [3.574, 10.32, 10.176], [8.608, 9.823, 9.86], [5.256, 4.121, 14.584], [5.812, 2.971, 5.616], [0.978, 7.931, 19.662], [0.745, 6.606, 23.769], [7.748, 6.606, 23.762], [4.248, 10.487, 22.291], [5.997, 2.651, 23.392], [7.747, 10.489, 22.293], [5.997, 4.122, 21.999], [9.499, 6.65, 21.806], [9.496, 2.651, 23.398], [4.0, 7.906, 16.589], [4.446, 9.461, 18.145], [3.955, 2.53, 19.294], [0.892, 0.04, 12.695], [5.998, 6.65, 21.806], [9.498, 4.122, 22.008], [2.199, 0.268, 15.738], [1.356, 7.92, 17.076], [4.27, 5.416, 20.082], [6.097, 1.466, 19.608], [7.748, 5.237, 22.289], [7.743, 3.799, 23.819], [0.17, 9.99, 16.261], [0.748, 5.239, 22.294], [9.589, 1.706, 19.818], [0.871, 2.563, 19.468], [7.674, 5.842, 20.059], [7.815, 4.375, 18.367], [9.751, 1.368, 16.217], [7.746, 0.447, 20.222], [2.332, 10.435, 18.09], [2.494, 1.402, 21.809], [2.496, 9.375, 22.008], [0.328, 9.42, 18.372], [3.963, 7.944, 19.522], [8.073, 3.025, 19.772], [0.745, 10.489, 22.295], [5.999, 1.399, 21.809], [5.781, 6.79, 19.609], [2.493, 6.653, 21.811], [9.234, 8.282, 18.5], [4.247, 5.238, 22.29], [1.689, 9.263, 14.335], [4.249, 6.604, 23.764], [2.531, 1.185, 13.791], [9.496, 9.373, 22.003], [4.248, 3.796, 23.817], [0.614, 0.085, 20.166], [5.998, 9.371, 22.002], [2.433, 6.57, 19.732], [2.805, 5.82, 17.762], [5.974, 0.27, 18.02], [0.746, 1.356, 23.769], [8.678, 3.393, 16.662], [9.682, 6.702, 19.629], [2.497, 2.651, 23.395], [1.797, 8.818, 11.814], [7.746, 9.048, 23.819], [0.744, 9.049, 23.82], [1.281, 2.046, 16.175], [9.549, 0.734, 18.089], [2.406, 1.342, 19.66], [2.496, 7.901, 23.396], [4.248, 9.046, 23.818], [0.747, 3.799, 23.822], [6.09, 5.525, 17.963], [7.747, 1.356, 23.768], [9.459, 5.434, 18.184], [4.246, 1.354, 23.764], [2.497, 4.124, 22.005], [9.496, 1.402, 21.812], [5.997, 7.9, 23.392], [9.496, 7.9, 23.392], [8.132, 1.834, 13.326], [6.097, 8.146, 18.18], [6.25, 2.845, 18.006], [3.021, 7.617, 13.287], [8.181, 5.841, 15.576], [4.358, 0.127, 20.063], [2.078, 6.416, 11.404], [6.288, 7.117, 16.113], [9.442, 3.669, 14.226], [5.865, 0.626, 13.81], [4.377, 1.546, 12.379], [4.348, 4.097, 17.949], [10.415, 1.215, 14.112], [8.01, 1.051, 15.358], [5.931, 1.38, 16.135], [1.204, 3.094, 14.156], [0.169, 7.788, 15.163], [9.43, 0.728, 11.9], [2.161, 6.524, 15.164], [7.351, 9.492, 12.301]]}, "structure_after_r2SCAN": {"cell_angstrom": [10.5, 10.5, 29.0], "elements": "Si Si Si Si O Si O O O O O O O O Si O Si O O O O Si Si O Si O Si Si O Si O Si O O Si O O Si Si O Si O O O Si O Si O O O O O O O O Si O O O Si O O O O O O Si O O O Si O O O O Hf Hf Hf O O Hf O Hf O Hf O O Hf O O Hf Hf O O Hf Hf O O Hf Hf O O O O Hf O O Hf O Hf O O Hf O O O O O O O Hf O O O O Hf Hf O O O O O Hf Hf O O O O O O O O Hf Hf Y O O Dy O O O Dy O O Dy Dy O O Dy Y Dy O O O", "tags": "10110101010010101001100110010000001010010001110011011111001011010101111012222222211112211112212111111122111221212121221211121121221112221212222211111111111111111111", "positions_angstrom": [[8.375, 4.093, 15.138], [0.029, 0.477, 6.169], [1.839, 4.787, 10.972], [2.034, 0.445, 9.766], [0.359, 4.674, 5.53], [0.682, 7.562, 11.597], [9.82, 3.483, 7.552], [5.227, 2.725, 10.179], [0.684, 6.24, 7.74], [6.809, 1.421, 11.47], [0.181, 1.954, 5.518], [3.672, 9.9, 7.821], [10.421, 7.248, 10.159], [10.15, 7.222, 5.541], [4.492, 3.96, 9.433], [7.643, 7.976, 5.619], [10.393, 5.999, 9.136], [6.54, 6.491, 7.417], [8.519, 3.264, 5.249], [5.963, 0.424, 9.141], [4.695, 3.309, 13.09], [5.299, 6.483, 8.429], [2.772, 0.63, 7.22], [4.619, 3.123, 15.701], [6.61, 1.824, 9.947], [7.267, 3.893, 7.471], [9.726, 9.904, 8.69], [6.168, 9.399, 13.417], [4.418, 3.445, 7.92], [9.18, 8.419, 6.046], [9.658, 9.838, 5.37], [4.358, 3.107, 6.35], [4.987, 6.878, 5.338], [2.139, 1.494, 8.448], [2.747, 6.818, 16.452], [1.559, 10.446, 6.378], [6.69, 8.628, 14.717], [0.732, 6.16, 6.11], [6.57, 6.749, 5.829], [4.798, 8.8, 12.801], [3.713, 6.039, 6.001], [9.44, 8.628, 7.665], [3.912, 6.239, 7.605], [5.186, 5.541, 14.649], [4.743, 9.749, 9.064], [1.78, 1.134, 11.192], [8.556, 4.02, 8.426], [9.779, 0.637, 7.614], [6.925, 3.444, 14.509], [4.172, -0.07, 16.097], [2.232, 6.563, 5.608], [0.47, 6.884, 13.066], [5.39, 5.336, 9.549], [5.184, 8.137, 9.038], [7.91, 2.805, 9.486], [8.753, 9.759, 11.452], [7.074, 5.351, 5.178], [8.817, 5.601, 8.749], [9.963, 8.83, 12.034], [9.993, 3.36, 5.941], [0.537, 4.752, 9.96], [1.646, 3.913, 12.279], [3.708, 4.437, 5.653], [0.745, 9.97, 9.386], [3.584, 1.677, 6.261], [0.89, 5.227, 20.022], [7.146, 3.866, 5.847], [3.078, 4.18, 10.106], [3.606, 10.339, 10.165], [8.592, 9.76, 9.826], [5.277, 3.955, 14.441], [5.812, 2.971, 5.616], [1.051, 7.717, 19.492], [0.828, 6.369, 23.572], [7.831, 6.369, 23.565], [4.331, 10.25, 22.094], [6.08, 2.415, 23.195], [7.83, 10.252, 22.096], [6.08, 3.885, 21.802], [9.583, 6.414, 21.609], [9.58, 2.414, 23.201], [4.098, 7.71, 16.411], [4.545, 9.264, 17.974], [4.027, 2.3, 19.126], [0.936, -0.039, 12.62], [6.082, 6.413, 21.609], [9.581, 3.886, 21.81], [2.267, 0.111, 15.638], [1.487, 7.754, 16.917], [4.341, 5.196, 19.89], [6.19, 1.243, 19.426], [7.831, 5.0, 22.092], [7.826, 3.562, 23.622], [0.233, 9.79, 16.093], [0.831, 5.002, 22.097], [9.669, 1.487, 19.64], [0.944, 2.338, 19.284], [7.757, 5.616, 19.86], [7.866, 4.169, 18.19], [9.785, 1.149, 16.082], [7.824, 0.211, 20.031], [2.39, 10.238, 17.898], [2.577, 1.166, 21.612], [2.579, 9.138, 21.811], [0.402, 9.198, 18.212], [4.035, 7.726, 19.326], [8.162, 2.808, 19.577], [0.828, 10.252, 22.097], [6.082, 1.162, 21.612], [5.849, 6.581, 19.43], [2.577, 6.417, 21.614], [9.348, 8.002, 18.233], [4.33, 5.001, 22.093], [1.782, 9.129, 14.213], [4.332, 6.367, 23.567], [2.551, 1.078, 13.704], [9.579, 9.137, 21.806], [4.331, 3.56, 23.62], [0.696, -0.14, 19.982], [6.081, 9.135, 21.805], [2.507, 6.364, 19.543], [2.875, 5.616, 17.558], [6.07, 0.07, 17.837], [0.83, 1.12, 23.572], [8.713, 3.17, 16.479], [9.772, 6.45, 19.425], [2.58, 2.414, 23.197], [1.838, 8.762, 11.698], [7.829, 8.811, 23.622], [0.827, 8.812, 23.623], [1.3, 1.871, 16.071], [9.605, 0.483, 17.936], [2.475, 1.127, 19.478], [2.579, 7.665, 23.199], [4.331, 8.809, 23.621], [0.83, 3.562, 23.625], [6.136, 5.333, 17.793], [7.83, 1.12, 23.571], [9.556, 5.16, 18.006], [4.33, 1.118, 23.566], [2.58, 3.887, 21.808], [9.58, 1.166, 21.615], [6.081, 7.663, 23.195], [9.579, 7.664, 23.195], [8.164, 1.716, 13.218], [6.186, 7.958, 18.032], [6.308, 2.657, 17.854], [3.078, 7.518, 13.148], [8.175, 5.641, 15.475], [4.44, -0.107, 19.865], [2.116, 6.372, 11.297], [6.335, 6.924, 15.969], [9.457, 3.56, 14.049], [5.851, 0.516, 13.712], [4.369, 1.396, 12.284], [4.403, 3.898, 17.804], [10.432, 1.092, 14.018], [8.048, 0.846, 15.209], [5.987, 1.226, 15.989], [1.216, 2.986, 14.094], [0.263, 7.678, 15.052], [9.49, 0.668, 11.78], [2.234, 6.376, 14.975], [7.413, 9.436, 12.283]]}, "notes_on_the_results": {"known_limit": "Where our DFT code holds a lanthanide's 4f shell in the core, it uses pslibrary's PAW files with an added f projector. That projector was set by agreement with VASP, so a repeat in VASP isn't wholly independent. "}, "run_times": ["melt and quench of 2 cells with the learned potential PET-MAD, 64 runs (164 atoms): 2,912 to 4,964 s each on 4 vCPUs (AMD EPYC, Intel Xeon).", "r²SCAN relaxation in our DFT code, 128 runs (164 atoms): 131 to 1,145 s each on 16 vCPUs (AMD EPYC, Intel Xeon).", "HSE06 single point in our DFT code, 4 runs (164 atoms): 548 to 1,209 s each on 16 vCPUs (AMD EPYC, Intel Xeon)."]}